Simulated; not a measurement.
{"film": "amorphous InGaZnO₄", "defect": "one added H", "method": "Plane-wave PAW DFT in VASP 6.6.1, with the potentials In_d, Ga_d_GW, Zn, O and H, at 450 eV, in a periodic amorphous cell of about 72 metal atoms, made self-consistent at the one k-point (¼, ¼, ¼). Each run begins with a rough one in PBEsol, which in a charged cell gives a BRMIX warning, as it starts from neutral atoms. Every run is a single point at a structure that r²SCAN relaxed in our DFT code, in a cell that a learned potential had quenched. A defect's structure is a minimum from a search about one site. It needn't be the lowest there, nor its charge the stable one. The cell has one defect for about 100 O, and a uniform background cancels any charge. Its O are matched to the perfect film's by the least movement, which also names any vacant site, and a distance from the defect is from the nearest of that site and its H. r²SCAN and LAK are meta-GGAs, and HSE06 is a screened hybrid. A shift is a core electron's binding energy, as XPS sees it, less its element's mean in the perfect cell. An initial-state shift has no hole, and is that of the depth of r²SCAN's 1s level, for the metals too. A shift with the hole comes from the cost in total energy of taking an electron from one atom's O 1s, In 3d, Ga 2p or Zn 2p shell and out of the cell, while the valence electrons relax, without spin, and the atoms and the other core electrons are held. That cost less the 1s level's depth is set against its mean over eight O, or two atoms of that metal, drawn at random from the perfect cell, and the difference is added to the initial-state shift. A defect's cell is aligned with the perfect one on the levels of the half of the atoms that lie furthest from the defect. The atoms described are any hydroxyl's O, the nearest metal to any H on metal and, where electrons are trapped, the nearby metal or pair of metals whose spheres gain most s electrons in r²SCAN. Beside an H, those must also match the metals that hold the electrons in our DFT code. If that leaves no O or no metal, the most changed one is added, which is that within 4 Å whose 1s level the defect moves most, up or down. In, Ga and Zn count as bonded to O within 2.65, 2.35 and 2.5 Å, and to H within 2.45, 2.2 and 2.25, and H to O within 1.3.", "film's_making": "The film is modelled by 8 cubic, periodic and stoichiometric cells of 168 atoms, with no surface and no hydrogen of their own. A learned potential cooled each from a melt, at 10 K/ps from 1,900 to 700 K, at no pressure. r²SCAN relaxed the cells to zero pressure, though a cube keeps a shear stress of about 1 GPa, and aged them: it put a vacancy (neutral, and +2) or a proton at each O, or a hydride beside each metal atom, relaxed, undid that and relaxed again, and kept any form that was over 0.04 eV lower with no O–O or metal–metal bond. A wider search can still find lower ones. A sputtered or ALD film isn't made so, and its structure may differ.", "known_errors": "An initial-state shift can have the wrong sign beside a defect: in our first 450 or so defects, r²SCAN's hole added 0.4 to 1.0 eV at a hydroxyl, and took 0.3 to 1.0 eV from a metal with trapped electrons, 0.2 ± 0.1 from a hydride's metal and 0.1 ± 0.2 from an O beside a vacancy. Beside a charged defect that was alone, with no free carriers, the shifts would be roughly 0.2 eV higher for each positive charge and lower for each negative one, which can be 100% of them, and that isn't added. The few drawn atoms leave the zero of the shifts with a hole unsure by about 0.04 eV, or 8% of a shift of 0.5 eV. In five defects' cells, a cutoff of 600 eV or four k-points moved r²SCAN's shifts by at most 0.01 eV, or 2% of their mean size. Between gases, such shifts were within about 5% of those of PySCF with all electrons, though each metal had only two or three gases. No larger cell was tried, and no second code has repeated a film.", "lab_check": "Against hydroxyls' measured O 1s shifts in eight crystalline hydroxides and oxyhydroxides, r²SCAN's were 14% (0.16 eV) off on average, mostly too small, which passes our bar of 25%. LAK's and HSE06's were 12% off. In amorphous InGaZnO₄, ZnGa₂O₄ and ZnAl₂O₄, seven separations of O 1s from a metal's line, less the same in that metal's own oxide, were 92% (0.23 eV) off in r²SCAN, which misses that bar, though the sources themselves scatter by 0.1 to 0.3 eV. The shifts of metal–metal bonds in GaSe and InSe had the right sign and were 33% too small, but are too few for a test. No shift at a vacancy or a hydride was checked.", "series": "XPS shifts: added H atoms in amorphous InGaZnO₄", "cell": {"name": "cell 4, site 106", "atoms_with_no_defect": "In24 Ga24 Zn24 O96", "side_Å": 12.96, "film's_density_g/cm³": 5.84}, "charge": "−1", "hydrogen_is": "H on metal", "atoms_within_4_Å_of_the_defect_or_described_below,_by_their_numbers_in_this_cell,_xyz_in_Å": "H 168: 0.00 0.00 0.00; Zn 63: -0.15 -0.41 -1.62; Ga 34: 0.79 0.98 1.15; O 106: 1.60 -0.60 1.82; O 165: 0.79 2.45 -0.01; O 129: -1.96 -1.38 -1.25; Zn 60: 0.22 -1.99 1.86; O 113: -0.62 1.53 2.34; O 94: -0.72 1.32 -2.44; O 103: 0.06 -2.96 0.02; O 81: -1.61 -1.44 2.08; O 111: 1.39 -1.04 -2.58; Ga 38: 0.35 2.63 -1.76; Ga 36: -2.05 0.32 2.47; Zn 71: -3.33 -0.42 -0.09; O 90: -3.08 0.99 1.10; Ga 43: -1.50 -3.19 -0.86; O 147: 1.92 2.00 2.40; Zn 67: 3.22 -1.36 1.10; O 108: 2.86 -2.43 -0.50", "about_this_form": ["A wider search in r²SCAN has since found a lower form at this site and charge.", "This form came from a search for H on metal, which usually isn't the lowest at this charge: in r²SCAN a hydroxyl beside a metal–metal bond is often lower."], "atoms": [{"line": "O 1s of atom 106", "is": "the most changed O within 4 Å", "neighbours_(and_how_many_O_each_metal_has)": "Ga at 1.90 Å (4 O), Zn at 1.92 Å (4 O), Zn at 1.96 Å (4 O), In at 2.62 Å (5 O)", "from_the_defect_Å": 2.5, "in_the_perfect_film": "Ga at 1.81 Å (4 O), Zn at 2.02 Å (4 O), Zn at 2.09 Å (4 O), Zn at 2.17 Å (4 O)", "moved_from_there_Å": 1.59, "initial-state_shift_in_r²SCAN_eV": -0.14, "of_which_the_change_from_the_perfect_film_eV": -0.85, "shift_with_the_hole_eV": {"r²SCAN": -0.26, "LAK": -0.29, "HSE06": -0.3}}, {"line": "Zn 2p of atom 63", "is": "the nearest metal to an H on metal", "neighbours": "O at 1.93, 1.99 and 2.09 Å; H at 1.68 Å; nearest metal Ga at 3.09 Å", "from_the_defect_Å": 1.68, "in_the_perfect_film": "O at 1.91, 2.02, 2.08 and 2.17 Å; nearest metal Ga at 3.17 Å", "moved_from_there_Å": 0.18, "initial-state_shift_in_r²SCAN_eV": 0.21, "of_which_the_change_from_the_perfect_film_eV": 0.07, "shift_with_the_hole_eV": {"r²SCAN": -0.02, "LAK": -0.05, "HSE06": 0.0}}], "other_atoms_within_4_Å": {"columns": "the atom (and its neighbours), its distance from the defect in Å, its initial-state shift in r²SCAN, and the change in that from the perfect film, in eV", "rows": ["Ga 34 (4 O and 1 H, was 4 O) 1.71 -0.07 -0.23", "O 165 (InGa2) 2.57 -0.33 -0.42", "O 129 (InGaZn2) 2.70 0.51 -0.04", "Zn 60 (4 O) 2.73 0.07 -0.30", "O 113 (Ga3) 2.86 0.04 -0.41", "O 94 (InGaZn) 2.86 -0.16 -0.15", "O 103 (Ga2Zn) 2.96 0.36 -0.04", "O 81 (GaZn2) 3.00 -0.05 -0.19", "O 111 (InGaZn) 3.11 -0.47 0.02", "Ga 38 (4 O) 3.19 -0.21 -0.12", "Ga 36 (4 O) 3.23 -0.20 -0.15", "Zn 71 (4 O) 3.36 -0.10 0.06", "O 90 (GaZn2) 3.42 -0.26 -0.08", "Ga 43 (4 O) 3.63 0.32 0.04", "O 147 (In2Ga2) 3.67 -0.34 -0.48", "Zn 67 (4 O) 3.67 0.08 -0.43", "O 108 (InGa2Zn) 3.79 0.34 0.06"]}, "initial-state_shifts_in_r²SCAN_of_the_cell's_96_O": {"mean_change_from_the_perfect_film_of_the_11_within_4_Å_eV": -0.23, "greatest_eV": {"here": 0.81, "at_the_same_sites_in_the_perfect_film": 1.13}, "number_over_+0.8_eV": {"here": 1, "at_the_same_sites_in_the_perfect_film": 1}}, "rough_addition_to_the_shifts_beside_the_defect_if_it_were_alone,_with_no_background_or_free_carriers,_as_a_point_charge_in_the_film's_calculated_static_permittivity_eV": -0.2, "mean_seconds_for_one_hole_on_16_vCPUs,_with_the_last_two_starting_from_r²SCAN's_orbitals": {"the start in PBEsol": 359, "r²SCAN": 513, "LAK": 605, "HSE06": 2758}, "run_times": ["r²SCAN ground state, with core levels and field gradients, in VASP, 2 runs (168 to 169 atoms): 588 to 1,881 s each on 16 vCPUs (Intel Xeon).", "single points with a core hole in r²SCAN, then LAK, then HSE06, in VASP, 2 runs (169 atoms): 4,064 to 4,409 s each on 16 vCPUs (AMD EPYC).", "LAK ground state, with core levels and field gradients, in VASP (169 atoms): 794 s on 16 vCPUs (Intel Xeon).", "HSE06 ground state, with core levels and field gradients, in VASP (169 atoms): 4,169 s on 16 vCPUs (AMD EPYC)."]}